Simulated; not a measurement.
{"formula": "Sr3Ga2SnSi", "space_group": "Imm2", "property": "band gap", "method": {"name": "HSE06, without phonons or spin–orbit coupling", "program": "dft", "known_error": "In our tests HSE06 closed several narrow gaps, of up to 0.3 eV, and an optical one of 0.75 eV. A zero can also be false where the real crystal has a lower symmetry."}, "values": {"band_gap_eV": 0.0, "band_gap_with_spin_orbit_eV": null}, "structure": {"cell": {"a": 4.312, "b": 4.869, "c": 19.314}, "sites": [["Sr", "2a", 0, 0, 0], ["Sr", "2a", 0, 0, 0.3647], ["Sr", "2b", 0, 0.5, 0.6766], ["Ga", "2b", 0, 0.5, 0.1123], ["Ga", "2b", 0, 0.5, 0.2381], ["Sn", "2a", 0, 0, 0.8192], ["Si", "2a", 0, 0, 0.5421]], "relaxed_in": "r²SCAN", "starting_structure": "a calculated one from the Open Quantum Materials Database"}, "ground_state": {"method": "r²SCAN", "program": "dft", "energy_above_hull_meV_per_atom": 23, "band_gap_eV": 0.0, "band_gap_with_spin_orbit_eV": 0.0, "magnetic_order": "none"}, "notes_on_the_results": {"notes": ["HSE06 with spin–orbit coupling wasn't run, since so plain a metal would have no gap with it either."]}, "run_times": {"this_property": ["HSE06 single point with band energies (7 atoms, 128 k-points, bands at 4 k-points): 29 s on 16 vCPUs (AMD EPYC)."]}}